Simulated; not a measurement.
{"formula": "ZnGe(PO4)2", "space_group": "C2/m", "property": "Seebeck coefficient against doping and temperature", "of": {"carriers": "holes"}, "method": {"name": "Boltzmann equation at a constant relaxation time, on r²SCAN's bands with spin–orbit coupling", "program": "The DFT code and BoltzTraP2 26.3.1", "known_error": "In our only tests with gaps over 1 eV in r²SCAN, on three oxides and TiCoSb, whose gaps reach 2.2 eV, it fell short of all 14 measured coefficients, typically by a third."}, "notes": ["BoltzTraP2 interpolated the bands from 217 k-points that symmetry leaves distinct, and misses further points near the edges by about 1 meV.", "Each mass is that of one parabolic band with as many holes and the same conductivity or Seebeck coefficient.", "The values without an axis are for grains of all orientations side by side. In so low a symmetry the axes are the conductivity's principal ones, which are found anew at each doping and temperature.", "While one sign of carrier conducts, the coefficient depends on how the relaxation time changes with energy, and not on its length. The second set of values has scattering in proportion to the density of states, which in doped crystals missed measurements by more, nearly always falling short, and sometimes had the wrong sign.", "The highest power factor is sought among the dopings of 10¹⁷ to 10²¹ per cm³ that give the coefficient the carriers' own sign, and leave the Fermi level within 0.5 eV of the gap.", "Doping only moves the Fermi level in the static crystal's bands, which is crude at 10²¹ per cm³. Phonon drag and polarons are left out, and whether the crystal can be so doped or so heated isn't calculated.", "The remaining notes are on the crystal's structure and ground state.", "The gap in r²SCAN is typically 20 to 30% too narrow, by our tests."], "structure": {"cell": {"a": 7.712, "b": 5.146, "c": 6.493, "beta": 93.41}, "sites": [["Zn", "2a", 0, 0, 0], ["Ge", "2c", 0, 0, 0.5], ["P", "4i", 0.3428, 0, 0.2716], ["O", "4i", 0.2322, 0, 0.4594], ["O", "4i", 0.2429, 0, 0.0668], ["O", "8j", 0.0374, 0.2541, 0.7135]], "relaxed_in": "r²SCAN", "starting_structure": "a calculated one, made by putting other elements into a structure from the Materials Project or the Crystallography Open Database and relaxing it with the learned potential PET-OMat"}, "values": {"net_doping_per_cm3": [1e+18, 1e+19, 1e+20, 1e+21], "seebeck_coefficient_microvolt_per_K": {"300 K": [567, 370, 184, 56], "600 K": [663, 465, 271, 107], "900 K": [720, 522, 326, 147]}, "seebeck_coefficient_with_scattering_by_density_of_states_microvolt_per_K": {"300 K": [511, 315, 135, 14], "600 K": [599, 402, 208, 41], "900 K": [652, 454, 257, 75]}, "seebeck_coefficient_by_axis_microvolt_per_K": {"best conducting": {"300 K": [566, 368, 182, 58], "600 K": [664, 466, 273, 116], "900 K": [726, 528, 332, 156]}, "second": {"300 K": [571, 374, 188, 58], "600 K": [665, 467, 273, 102], "900 K": [716, 518, 322, 137]}, "third": {"300 K": [564, 367, 180, 46], "600 K": [652, 454, 259, 90], "900 K": [709, 510, 314, 137]}}, "conductivity_over_relaxation_time_1e18_per_ohm_m_s": {"300 K": [0.017, 0.17, 1.6, 13], "600 K": [0.014, 0.14, 1.4, 11], "900 K": [0.012, 0.12, 1.1, 9.4]}, "conductivity_over_relaxation_time_by_axis_1e18_per_ohm_m_s": {"best conducting": {"300 K": [0.025, 0.25, 2.4, 19], "600 K": [0.021, 0.21, 2.1, 17], "900 K": [0.018, 0.18, 1.7, 15]}, "second": {"300 K": [0.017, 0.17, 1.7, 15], "600 K": [0.015, 0.15, 1.5, 12], "900 K": [0.012, 0.12, 1.2, 9.9]}, "third": {"300 K": [0.0078, 0.077, 0.75, 5.5], "600 K": [0.0064, 0.064, 0.62, 4.6], "900 K": [0.0049, 0.049, 0.47, 3.7]}}, "fermi_level_below_the_valence_band_top_eV": {"300 K": [-0.11, -0.05, 0.03, 0.18], "600 K": [-0.27, -0.15, -0.03, 0.15], "900 K": [-0.47, -0.29, -0.11, 0.11]}, "conductivity_mass_in_electron_masses": {"300 K": [1.7, 1.7, 1.7, 2.2], "600 K": [2.0, 2.0, 2.0, 2.5], "900 K": [2.4, 2.4, 2.5, 3.0]}, "seebeck_mass_in_electron_masses": {"300 K": [1.8, 1.8, 1.8, 1.9], "600 K": [1.9, 1.9, 1.9, 2.0], "900 K": [1.9, 1.9, 1.9, 2.0]}, "highest_power_factor_over_relaxation_time_1e10_W_per_m_K2_s": {"300 K": 5.8, "600 K": 14, "900 K": 21}, "doping_at_that_power_factor_per_cm3": {"300 K": 2e+20, "600 K": 5e+20, "900 K": 7e+20}, "seebeck_coefficient_at_that_power_factor_microvolt_per_K": {"300 K": 136, "600 K": 152, "900 K": 168}, "gap_of_these_bands_eV": 3.88}, "ground_state": {"method": "r²SCAN", "program": "dft", "energy_above_hull_meV_per_atom": 23, "magnetic_order": "none"}, "notes_on_the_results": {"notes": ["The bands have a gap of 3.88 eV, against a gap of 3.88 eV without spin–orbit coupling.", "Within 0.3 eV of their top, the valence bands have maxima at the zone-boundary point k = (1, 0, 0) (one valley) and at the zone-boundary point k = (0, 0, 0.5) (one valley, 0.27 eV lower). Here k is in the reciprocal axes of the conventional cell. Valleys with a barrier of under 15 meV between them count as one."]}, "run_times": {"this_property": ["r²SCAN+SOC single point with band energies, 3 runs (12 atoms, 75 k-points): from 10 s (bands at 39 k-points) to 22 s (bands at 88 k-points) on 16 vCPUs (Intel Xeon), summing to 53 s.", "BoltzTraP2, band interpolation and Boltzmann transport (12 atoms, 6 bands, 217 irreducible k-points): 5 s on 4 vCPUs (AMD EPYC).", "BoltzTraP2, band interpolation and search for valleys (12 atoms, 6 bands, 217 irreducible k-points): 3 s on 4 vCPUs (AMD EPYC).", "Together these used 15 vCPU-minutes."]}}